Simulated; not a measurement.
{"formula": "K2PtI6", "space_group": "P4/mnc", "property": "relaxed structure and formation energy", "method": {"name": "r²SCAN+rVV10", "program": "our DFT code"}, "notes": ["A learned potential took the relaxation's first steps, and DFT finished it. No distortion of lower symmetry was looked for, except any that an order of spins or orbitals brings, so the crystal may be unstable against one.", "The values with spin–orbit coupling rest on a further run, with no atom moved. All the others leave it out. In our tests on six compounds, our DFT code and VASP differed by 0.01 eV per atom on average in the coupling's effect on the formation energy.", "The hull is built from a list of measured and predicted phases of these elements, in the same method. Most of those were relaxed by a learned potential and then loosely by DFT, which in a few left the potential's cell as it was.", "In our tests the cohesive energies of 22 transition metals missed by 0.4 eV per atom on average, and a compound carries its elements' errors in proportion.", "A label such as I1 counts that element's sites, in the structure's order.", "The formation energy is relative to bcc K, fcc Pt and solid I₂.", "With spin–orbit coupling a gap in r²SCAN+rVV10 is usually too narrow, so it needn't be nearer the real one than the gap without."], "caution": "Some of these results are doubtful; see the notes after them.", "structure": {"cell": {"a": 7.511, "c": 11.8}, "sites": [["K", "4d", 0, 0.5, 0.25], ["Pt", "2a", 0, 0, 0], ["I", "4e", 0, 0, 0.228], ["I", "8h", 0.196, 0.3007, 0]], "relaxed_in": "r²SCAN+rVV10", "before_relaxation": {"source": "a measured one from the Crystallography Open Database", "space_group": "P4/mnc", "cell": {"a": 7.717, "c": 11.454}, "sites": [["K", "4d", 0, 0.5, 0.25], ["Pt", "2a", 0, 0, 0], ["I", "4e", 0, 0, 0.234], ["I", "8h", 0.202, 0.283, 0]]}}, "values": {"formation_energy_eV_per_atom": -0.876, "energy_above_hull_meV_per_atom": 0, "cohesive_energy_eV_per_atom": 2.73, "band_gap_eV": 1.02, "gap_is_direct": false, "least_direct_gap_eV": 1.05, "density_g_per_cm3": 5.16, "volume_Å3_per_atom": 36.99, "magnetic_order": "none", "formation_energy_with_spin_orbit_eV_per_atom": -0.859, "band_gap_with_spin_orbit_eV": 0.71, "least_direct_gap_with_spin_orbit_eV": 0.73, "dimensions_of_bonding": 3, "is_polar": false, "nearest_neighbours_Å": {"Pt–I": 2.69, "K–I": 3.62}, "neighbours": {"K": "8 I (4 at 3.62 and 4 at 3.76 Å) [distorted KI₈ cube; 4 more I at 4.36 Å]", "Pt": "6 I (2 at 2.69 and 4 at 2.70 Å) [PtI₆ octahedron]", "I1": "1 Pt at 2.69 Å and 4 K at 3.76 Å", "I2": "1 Pt at 2.70 Å and 2 K at 3.62 Å"}, "lowest_mixture_of_other_formulas": [{"formula": "PtI4", "space_group": "Pbca", "share_of_atoms": 0.556, "formation_energy_eV_per_atom": -0.167, "structure_is_from": "the Materials Project"}, {"formula": "KI", "space_group": "Fm-3m", "share_of_atoms": 0.444, "formation_energy_eV_per_atom": -1.693, "structure_is_from": "the Materials Project"}], "energy_above_that_mixture_meV_per_atom": -30}, "measured": ["Measured at an unlisted temperature: a = 7.717 Å and c = 11.454 Å (Zeitschrift für Naturforschung B 38, 905, 1983; COD 7222599). The relaxed volume is 2.4% smaller. In the measured cell, the relaxed fractional coordinates put every atom within 0.15 Å of its measured place.", "Measured: band gap 1.36 eV (powder).", "Measured on K2PtI6 (Fm-3m): density 4.963 g/cm³ (298 K).", "Measured on K2PtI6 (Fm-3m): density 5.18 g/cm³.", "Measured on K2PtI6 (cubic, Fm-3m): density 5.18 g/cm³ (printed as specific gravity).", "Measured: optical gap 1.36 eV (powder).", "Measured: volume 37.90 Å³/atom (diffraction)."], "notes_on_the_results": {"notes": ["Learned potentials relaxed some other structures of this formula and put them higher, and DFT didn't calculate them, so one may still be lower. The nearest is in space group Fm-3m, and is estimated to lie about 15 meV per atom higher.", "The relaxed crystal is itself among the listed phases, one from the Materials Project, and the Materials Project or the COD lists a sample in its space group.", "No moments survive from a start with parallel spins.", "The band gap is indirect, from Γ to M. The least direct gap lies at Γ.", "Its band edges weren't searched for again with spin–orbit coupling, so its gap with that may be too wide.", "In our tests on compounds of Rh, Ir, Pd, Pt or Au with oxygen or a halogen, so narrow a gap in r²SCAN+rVV10 was typically 45 to 65% narrower than HSE06's, which may itself be too wide."], "on_the_method": {"known_error": "On compounds with a large volume per atom in our tests, it missed measured formation enthalpies by 0.06 eV per atom and volumes by 1.7% on average. Its competing phases and elements may have used any of our builds. Put on one zero, their energies agreed within 0.13 meV per atom in nine of ten, but about one magnetic run in fifty ended in another state."}}, "run_times": {"relaxation_and_ground_state": ["Our DFT code, r²SCAN+rVV10 single point, 2 runs (18 atoms): 13 s (8 k-points) and 45 s (18 k-points, spin-polarised) on 4 vCPUs (AMD EPYC).", "Our DFT code, r²SCAN+rVV10 relaxation, 2 runs (18 atoms): 12 s (64 k-points, 2 steps) and 13 s (18 k-points, 6 steps) on 16 vCPUs (AMD EPYC).", "Our DFT code, r²SCAN+rVV10 single point with band energies, 2 runs (18 atoms, 18 k-points): 12 s (bands at 16 k-points) and 15 s (bands at 29 k-points) on 16 vCPUs (AMD EPYC).", "Our DFT code, r²SCAN+rVV10+SOC single point with band energies (18 atoms, 8 k-points, bands at 10 k-points): 20 s on 16 vCPUs (AMD EPYC).", "Together these used 23 vCPU-minutes."]}}